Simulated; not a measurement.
{"formula": "LiSr2ReN4", "space_group": "P2_1/m", "property": "relaxed structure and formation energy", "method": {"name": "r²SCAN", "program": "dft", "known_error": "On compounds other than oxides and halides in our tests, it missed measured formation enthalpies by 0.06 eV per atom and volumes by 1.6% on average. Its competing phases and elements may have used any of our builds. Put on one zero, their energies agreed within 0.13 meV per atom in nine of ten, but about one magnetic run in fifty ended in another state."}, "notes": ["A learned potential took the relaxation's first steps, and DFT finished it. No distortion of lower symmetry was looked for, except any that an order of spins or orbitals brings, so the crystal may be unstable against one.", "The values with spin–orbit coupling rest on a further run, with no atom moved. All the others leave it out.", "The hull is built from a list of measured and predicted phases of these elements, in the same method. Most of those were relaxed by a learned potential and then loosely by DFT, which in a few left the potential's cell as it was.", "In our tests the cohesive energies of 22 transition metals missed by 0.4 eV per atom on average, and a compound carries its elements' errors in proportion.", "A label such as Sr1 counts that element's sites, in the structure's order.", "The formation energy is relative to bcc Li, fcc Sr (ferromagnetic in r²SCAN, unlike the real metal; the moments lower that metal by about 8 meV per Sr atom), hcp Re and N₂ molecules.", "Our list of phases has no other structure of this formula, so none was compared.", "The gap in r²SCAN is typically 20 to 30% too narrow, by our tests."], "values": {"formation_energy_eV_per_atom": -1.024, "energy_above_hull_meV_per_atom": 0, "cohesive_energy_eV_per_atom": 5.01, "band_gap_eV": 2.2, "gap_is_direct": false, "least_direct_gap_eV": 2.22, "density_g_per_cm3": 5.92, "volume_Å3_per_atom": 14.89, "magnetic_order": "none", "formation_energy_with_spin_orbit_eV_per_atom": -1.016, "band_gap_with_spin_orbit_eV": 2.21, "least_direct_gap_with_spin_orbit_eV": 2.22, "dimensions_of_bonding": 3, "is_polar": false, "nearest_neighbours_Å": {"Re–N": 1.81, "Li–N": 1.98, "Sr–N": 2.62}, "neighbours": {"Li": "4 N (2 at 1.98, 1 at 2.20 and 1 at 2.34 Å) [LiN₄, with angles of 98, 108, 112 and 117°]", "Sr1": "8 N at 2.69 to 3.01 Å", "Sr2": "8 N at 2.62 to 3.05 Å", "Re": "4 N (2 at 1.81, 1 at 1.82 and 1 at 1.84 Å) [ReN₄ tetrahedron, angles 105 to 112°]", "N1": "1 Re at 1.82 Å, 1 Li at 2.34 Å and 4 Sr (1 at 2.69, 1 at 2.78 and 2 at 3.05 Å)", "N2": "1 Re at 1.84 Å, 1 Li at 2.20 Å and 4 Sr (1 at 2.63, 1 at 2.69 and 2 at 3.01 Å)", "N3": "1 Re at 1.81 Å, 1 Li at 1.98 Å and 4 Sr at 2.62 to 2.85 Å"}, "shortest_distances_of_other_pairs_Å": {"Li–Sr": 3.1, "Sr–Re": 3.22, "Li–Re": 3.31, "Sr–Sr": 3.45}, "lowest_mixture_of_other_formulas": [{"formula": "Sr5Re2N7", "space_group": "P-1", "share_of_atoms": 0.7, "formation_energy_eV_per_atom": -0.956, "structure_is_by_analogy": true}, {"formula": "Li5ReN4", "space_group": "Pmmn", "share_of_atoms": 0.25, "formation_energy_eV_per_atom": -0.795, "structure_is_from": "the Materials Project"}, {"formula": "N2", "space_group": "Pa-3", "share_of_atoms": 0.05, "formation_energy_eV_per_atom": -0.016, "structure_is_from": "the Materials Project"}], "energy_above_that_mixture_meV_per_atom": -156}, "structure": {"cell": {"a": 6.167, "b": 5.852, "c": 6.888, "beta": 106.51}, "sites": [["Li", "2e", 0.1904, 0.25, 0.3106], ["Sr", "2e", 0.7175, 0.25, 0.4311], ["Sr", "2e", 0.7614, 0.25, 0.9432], ["Re", "2e", 0.2168, 0.25, 0.798], ["N", "2e", 0.3817, 0.25, 0.0625], ["N", "2e", 0.3994, 0.25, 0.6283], ["N", "4f", 0.0302, 0.0054, 0.7482]], "relaxed_in": "r²SCAN", "before_relaxation": {"source": "a calculated one from the Materials Project", "space_group": "P2_1/m", "cell": {"a": 6.205, "b": 5.91, "c": 6.941, "beta": 106.36}, "sites": [["Li", "2e", 0.1935, 0.25, 0.3093], ["Sr", "2e", 0.7195, 0.25, 0.4314], ["Sr", "2e", 0.7618, 0.25, 0.9443], ["Re", "2e", 0.2181, 0.25, 0.7982], ["N", "2e", 0.3829, 0.25, 0.0637], ["N", "2e", 0.4024, 0.25, 0.6283], ["N", "4f", 0.0302, 0.0048, 0.7484]]}}, "notes_on_the_results": {"notes": ["Through its 4 N, Li shares edges with 7 Sr, and corners with 2 Sr and 4 Re. Through its 8 N, Sr1 shares faces with 2 Sr, edges with 4 Li, 6 Sr and 3 Re, and corners with 6 Sr and 2 Re. Through its 8 N, Sr2 shares faces with 2 Sr, edges with 3 Li, 6 Sr and 4 Re, and corners with 2 Li and 6 Sr. Through its 4 N, Re shares edges with 7 Sr, and corners with 4 Li and 2 Sr.", "The relaxed crystal is itself among the listed phases, one from the Materials Project, and the Materials Project or the COD lists a sample in its space group.", "No moments survive from a start with parallel spins.", "The band gap is indirect, from a point near k = (0.48, 0, −0.28) to Γ. The least direct gap lies at Γ. Here k is in the reciprocal axes of the conventional cell."]}, "run_times": {"relaxation_and_ground_state": ["r²SCAN single point, 2 runs (16 atoms): 8 s (24 k-points) and 11 s (40 k-points, spin-polarised) on 4 vCPUs (AMD EPYC).", "r²SCAN single point (16 atoms, 160 k-points): 9 s on 16 vCPUs (AMD EPYC).", "r²SCAN relaxation (16 atoms, 40 k-points, 6 steps): 7 s on 16 vCPUs (AMD EPYC).", "r²SCAN single point with band energies (16 atoms, 40 k-points, bands at 103 k-points): 10 s on 16 vCPUs (AMD EPYC).", "r²SCAN single point with band energies (16 atoms, 40 k-points, bands at 15 k-points): 12 s on 4 vCPUs (AMD EPYC).", "r²SCAN+SOC single point with band energies (16 atoms, 24 k-points, bands at 12 k-points): 10 s on 16 vCPUs (AMD EPYC).", "Together these used 12 vCPU-minutes."]}}